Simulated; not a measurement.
{"formula": "PdSbO4", "space_group": "P2/c", "property": "magnetic ordering temperature, exchange couplings and magnons", "method": {"name": "r²SCAN fit to collinear orders' energies, with a classical Monte Carlo", "program": "The DFT code and UppASD 6.0.2", "known_error": "On insulators in our tests, it came within a quarter of the measured ordering temperature for 8 of 17, and was mostly too high."}, "notes": ["These values belong to the calculated collinear order, which may well not be the real one, and another order would have others.", "The couplings are from the energies of collinear orders, with the relaxed crystal held. 21 runs were made, in cells of up to 24 atoms. The k-meshes have 72 to 144 points.", "The model leaves out anisotropy, which can hold a collinear order against a small gain.", "The Curie–Weiss temperature is much rougher than an ordering temperature, and can have the wrong sign where couplings compete.", "A coupling's neighbours are the number of such pairs that an atom of its first site has, on average.", "With the same couplings, quantum spins S would have mean-field and Curie–Weiss temperatures (S + 1)/S times as large as these classical ones.", "The values leave out spin–orbit coupling.", "The remaining notes are on the crystal's structure and ground state.", "r²SCAN can choose the wrong magnetic order, or give one to a crystal that really has none."], "caution": "Some of these results are doubtful; see the notes after them.", "values": {"neel_temperature_K": null, "mean_field_temperature_K": null, "curie_weiss_temperature_K": -52, "model_keeps_the_order": false, "magnon_bandwidth_meV": null, "mean_spins_with_what_they_induce_μB": {"Pd": 1.0}, "chief_couplings": [{"pair": "Pd–Pd", "distance_Å": 3.14, "neighbours": 2, "spins": "parallel", "J_meV": 8.8}, {"pair": "Pd–Pd", "distance_Å": 4.65, "neighbours": 2, "spins": "opposed", "J_meV": -2.3}, {"pair": "Pd–Pd", "distance_Å": 4.75, "neighbours": 2, "spins": "parallel", "J_meV": 0.5}, {"pair": "Pd–Pd", "distance_Å": 5.18, "neighbours": 2, "spins": "parallel", "J_meV": -0.6}, {"pair": "Pd–Pd", "distance_Å": 5.47, "neighbours": 2, "spins": "opposed", "J_meV": -4.3}, {"pair": "Pd–Pd", "distance_Å": 5.76, "neighbours": 2, "spins": "parallel", "J_meV": -4.2}, {"pair": "Pd–Pd", "distance_Å": 6.53, "neighbours": 2, "spins": "opposed", "J_meV": -5.7}, {"pair": "Pd–Pd", "distance_Å": 6.74, "neighbours": 2, "spins": "opposed", "J_meV": -0.45}, {"pair": "Pd–Pd", "distance_Å": 7.4, "neighbours": 4, "spins": "opposed", "J_meV": 0.8}]}, "structure": {"cell": {"a": 4.647, "b": 5.758, "c": 5.177, "beta": 93.55}, "sites": [["Pd", "2e", 0, 0.1539, 0.25], ["Sb", "2f", 0.5, 0.6548, 0.25], ["O", "4g", 0.2386, 0.114, 0.5818], ["O", "4g", 0.2758, 0.3941, 0.0641]], "relaxed_in": "r²SCAN", "starting_structure": "a calculated one from the Open Quantum Materials Database"}, "ground_state": {"method": "r²SCAN", "program": "dft", "energy_above_hull_meV_per_atom": 43, "magnetic_order": "antiferromagnetic"}, "notes_on_the_results": {"notes": ["They are fitted to E = −Σ J e·e over pairs of unit vectors, so a positive J favours parallel spins. There are 9 couplings, out to 7.4 Å, which take in those of longer bonds. The fit has no separate term for 3 bonds within that reach, the shortest at 5.74 Å, so their couplings are either missing or taken in by others. The fit misses the energies by 0.41 meV per spin, where those energies span 39 meV per spin. So large a misfit could hide weak couplings that matter, so the results are rough.", "All of one atom's couplings add up to: Pd +31.5 meV. In such a sum each counts as positive where it favours this order. In the model, parallel spins lie 22 meV per spin above this order, with the structure held.", "Cooled in UppASD, the model ends in a spiral or canted state, 0.95 meV per spin below this order. That gain is 5.7% of the cooled state's energy. In that state the Pd–Pd pairs at 5.76 Å that are parallel in this order have a mean cosine of 0.00, and the Pd–Pd pairs at 6.53 Å that are opposed in this order have a mean cosine of −0.43.", "In a classical Monte Carlo (UppASD) the cooled state orders at 73 K, against 129 K in mean field. Since that state isn't the collinear order that was calculated, neither of its temperatures is given as a value.", "The remaining notes are on the crystal's structure and ground state.", "The crystal lies 43 meV per atom above another structure of this formula, one from OQMD in space group I4_1md.", "Without a U, the gap in r²SCAN of a compound with moments on an open d shell can be several times too narrow."]}, "run_times": {"this_property": ["r²SCAN single point, 19 runs (24 atoms, spin-polarised): from 6 s (80 k-points) to 28 s (72 k-points) on 16 vCPUs, summing to 4.0 min.", "r²SCAN single point, 2 runs (12 atoms, 144 k-points, spin-polarised): 28 to 46 s each on 4 vCPUs (Intel Xeon).", "UppASD, classical Heisenberg Monte Carlo temperature scan with the model's ground state (4 spins and 40 couplings per cell, supercells of some thousands of spins): 34 s on 16 vCPUs (AMD EPYC).", "Together these used 79 vCPU-minutes."]}}